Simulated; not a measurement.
{"formula": "ScAsO4", "space_group": "I4_1/amd", "property": "point defect", "of": {"defect": "interstitial H"}, "method": {"name": "DD-RSH-CAM supercell at one k-point, with the atoms held where r²SCAN left them after a search in PBEsol, and corrected for its size", "program": "VASP 6.6.1, with our DFT code for the band gap and the permittivities, and pydefect 0.10.1 for the correction", "known_error": "Hydrogen's levels were 0.13 eV from measured ones on average in eight semiconductors, though in wide gaps it came out deep where a shallow state is also seen."}, "notes": ["Charges from +1 to −1 were calculated, in a supercell of 72 atoms whose images lie 9.5 Å apart. There, at one mean-value k-point, away from Γ, VASP relaxed ten defect structures with PBEsol, and then, with r²SCAN, the best at each charge that the defect held. A relaxation stops, often at its first step in the second functional, once it is predicted to gain under 4 meV more in the first or 8 meV in the second, and that gain is counted. One that runs out of steps may have up to 50 meV left. The size correction (after Kumagai and Oba) uses a static permittivity of 11.9 to 14.4 by axis.", "Only its likeliest places were calculated, so a lower one may have been missed. Only the nearest neighbours are listed, so longer bonds may be left out.", "In our tests on nine oxides of Zn, Cd or main-group metals, DD-RSH-CAM's gap was always wider than the measured one, by 0.7 eV on average. So this gap may be too wide, and levels may lie nearer one edge or both than is given.", "The remaining notes are on the crystal's structure and ground state.", "The gap in r²SCAN is typically 20 to 30% too narrow, by our tests."], "caution": "Some of these results are doubtful; see the notes after them.", "structure": {"origin_choice": 2, "cell": {"a": 6.725, "c": 6.119}, "sites": [["Sc", "4a", 0, 0.75, 0.125], ["As", "4b", 0, 0.25, 0.375], ["O", "16h", 0, 0.0631, 0.1918]], "relaxed_in": "r²SCAN", "starting_structure": "a calculated one from the Materials Project"}, "values": {"host_band_gap_eV": 7.68, "stable_charges": [1, -1], "transition_levels": [{"charges": "+1/-1", "above_valence_band_eV": 5.71, "below_conduction_band_eV": 1.98}]}, "ground_state": {"method": "r²SCAN", "program": "our DFT code", "energy_above_hull_meV_per_atom": 0, "magnetic_order": "none"}, "notes_on_the_results": {"notes": ["VASP then ran DD-RSH-CAM on three of the defect's structures and on the perfect cell, with the atoms held. Those are the states that were stable in r²SCAN or might become so, and the hybrid hasn't tested any other charge. The valence-band top is the perfect cell's highest level, moved by r²SCAN's step from its k-point to the true top, and the gap of 7.7 eV is DD-RSH-CAM's by our DFT code. DD-RSH-CAM's share of exact exchange falls from 100% at short range to 26% at long range, which is the inverse of the crystal's electronic permittivity, and is half way between at 0.3 Å.", "As the Fermi level rises through the gap, the defect's charge goes from +1 to −1. (+1/−1) lies 5.71 eV above the valence-band top and 1.98 eV below the conduction-band bottom. It takes more than one electron at once (negative U), and there the charge 0 lies 0.12 eV higher.", "Counting from the valence-band top, the study from r²SCAN's energies, in HSE06's gap of 6.0 eV, has (+1/−1) at 4.34 eV. That puts (+1/−1) 1.66 eV below HSE06's conduction-band bottom.", "At a charge of +1, it has 1 O at 1.03 Å. At a charge of −1, it has 1 As at 1.49 Å.", "At a charge of −1, DD-RSH-CAM leaves a force of 1.2 eV/Å, net of any in the perfect cell, on an atom, so that state might gain up to some tenths of an eV by relaxing."]}, "run_times": {"this_property": ["Our DFT code, r²SCAN DFPT permittivity and Born charges with their ground state (12 atoms, 4×4×4 k-mesh, further k-points of its own for the field's response): 18 s on 4 vCPUs (AMD EPYC).", "Our DFT code, RPA@r²SCAN dielectric matrix at one q-point with its ground state (12 atoms, 4 k-points, 1,242 empty bands, 150 eV screening cutoff): 17 s on 16 vCPUs (AMD EPYC).", "Our DFT code, DD-RSH-CAM single point (12 atoms, 32 k-points): 13 s on 16 vCPUs (AMD EPYC).", "Our DFT code, DD-RSH-CAM's screened stand-in single point with band energies (12 atoms, 32 k-points, bands at 1 k-point): 22 s on 16 vCPUs (AMD EPYC).", "Our DFT code, r²SCAN single point (12 atoms, 4×4×4 k-mesh): 9 s on 4 vCPUs (Intel Xeon Platinum 8488C).", "Our DFT code, HSE06 single point with band energies (12 atoms, 32 k-points, bands at 1 k-point): 15 s on 16 vCPUs (AMD EPYC).", "Our DFT code, r²SCAN single point with band energies (12 atoms, 5×5×5 k-mesh, bands at 4 k-points): 7 s on 4 vCPUs (AMD EPYC).", "Our DFT code, r²SCAN DFPT Γ-point phonons, permittivity and Born charges with their ground state (12 atoms, 4×4×4 k-mesh, further k-points of its own for the field's response): 42 s on 4 vCPUs (Intel Xeon 6975P-C).", "pydefect, finite-size charge corrections, 13 runs: 2 to 3 s each on 4 vCPUs, summing to 27 s.", "Its runs, timed or not, include those on the perfect crystal, and the semilocal search for the defect's structures."]}}